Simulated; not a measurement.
{"formula": "NbH", "space_group": "Cccm", "property": "electric field gradients and quadrupole couplings", "method": {"name": "r²SCAN", "program": "dft", "known_error": "In our tests on 74 crystals, 83 quadrupole couplings of various elements lay typically 10% from the measured ones, and within 25% four times in five, though small ones can be far off."}, "notes": ["The gradients are for atoms at rest. Vzz is the tensor's principal value of largest size. A coupling is the size of eQVzz/h, for the isotope's tabulated quadrupole moment Q (Stone, IAEA, INDC(NDS)-0833, 2021).", "Our tests had no ²H."], "caution": "Some of these results are doubtful; see the notes after them.", "values": {"sites": {"Nb": {"Vzz_1e21_V_per_m2": 2.87, "asymmetry": 0.36, "Vzz_axis": "at 75° to the line to its nearest atom, an H", "isotope": "93Nb", "quadrupole_coupling_size_MHz": 22.2, "highest_NQR_line_MHz": 3.66}, "H": {"Vzz_1e21_V_per_m2": -0.41, "asymmetry": 0.17, "isotope": "2H", "quadrupole_coupling_size_MHz": 0.029, "highest_NQR_line_MHz": 0.023}}}, "structure": {"cell": {"a": 3.506, "b": 4.828, "c": 4.906}, "sites": [["Nb", "4e", 0.25, 0.25, 0], ["H", "4a", 0, 0, 0.25]], "relaxed_in": "r²SCAN", "starting_structure": "a calculated one from the Materials Cloud three-dimensional crystals database, as copied in the data set Massive Atomic Diversity"}, "ground_state": {"method": "r²SCAN", "program": "dft", "energy_above_hull_meV_per_atom": 0, "magnetic_order": "none"}, "notes_on_the_results": {"notes": ["By Löwdin's projections, Nb's d orbitals hold 4.33 electrons, and dxy + dx²−y² − (dxz + dyz)/2 − dz² is −0.05, with z along the axis of Vzz. These counts move charge from anions to cations, so they compare only between sites with like neighbours, and to about 0.03 electron. A positive imbalance makes Vzz more positive, but uneven p orbitals, which aren't counted, often outweigh it.", "At H, a coarser mesh of k-points may change the gradient by up to a quarter, or by 0.04 × 10²¹ V/m² where it is small."]}, "run_times": {"this_property": ["r²SCAN single point with electric field gradients, 2 runs (4 atoms): 6 s (9,522 k-points) and 21 s (24,576 k-points) on 16 vCPUs.", "r²SCAN single point (4 atoms, 5,324 k-points): 11 s on 4 vCPUs (AMD EPYC).", "Together these used 7.9 vCPU-minutes."]}}